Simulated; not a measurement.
{"formula": "Cu2AuGaSe4", "space_group": "I-42m", "property": "orbital make-up of the electronic states", "method": {"name": "r²SCAN, with Löwdin's projections of the states", "program": "our DFT code", "known_error": "In our tests on 61 crystals, our DFT code and VASP agreed within 0.05 eV on a centre and 1 point on a share nine times in ten, but another choice of orbitals often changes a share by 10 to 60% of itself, and typically moves a centre by 0.1 eV, or by 0.3 for an early metal's d and 0.7 for a metal's p."}, "notes": ["Our DFT code projects the states on free atoms' orbitals, made orthogonal by Löwdin's method, and our own script averages over energy, so counts and shares are approximate.", "A shell's centre is the mean energy of the middle 80% of its filled states, over all its element's atoms, and its marks are the means around their 10% and 90% points. Its count includes its share of the bonds, so a formally empty shell has one too.", "Energies are from the Fermi level, and states are counted down to −12 eV, or −17 for Ga 4s, Ga 4p and Se 4p. A shell may have gaps between its marks, so its centre is a mean and needn't be a level. Weight in a distant band can pull a mark far out, and the centre too.", "Densities of states are of both spins, and are converged to about 5%, except beside narrow peaks and in dips. Those at the Fermi level are averaged over about 0.1 eV, so beside a steep edge they take in its tail.", "The rest of the states lies in shells that aren't named, such as most elements' outer s, or in no orbital, as between the atoms. Most metals' empty p shells aren't projected on, so their neighbours' counts and shares take in part of that weight.", "These states are calculated without spin–orbit coupling, which would split Au 5d and Se 4p."], "values": {"filled_shells": {"Cu 3d": {"electrons_per_atom": 9.6, "centre_eV": -2.35, "lower_mark_eV": -3.8, "upper_mark_eV": -1.0}, "Au 5d": {"electrons_per_atom": 9.6, "centre_eV": -3.74, "lower_mark_eV": -5.1, "upper_mark_eV": -1.4}, "Ga 4s": {"electrons_per_atom": 1.1, "centre_eV": -7.53, "lower_mark_eV": -14.0, "upper_mark_eV": -3.1}, "Ga 4p": {"electrons_per_atom": 1.7, "centre_eV": null, "lower_mark_eV": null, "upper_mark_eV": -1.3}, "Se 4p": {"electrons_per_atom": 4.6, "centre_eV": -3.38, "lower_mark_eV": -5.7, "upper_mark_eV": -0.6}}, "states_at_the_fermi_level_per_eV_per_atom": 0.71, "mean_states_per_eV_per_atom_in_ranges_from_the_fermi_level": {"−1.5 to 0 eV": 0.85, "−0.3 to 0 eV": 0.59, "0 to 0.3 eV": 0.59, "0 to 1.5 eV": 0.17}, "shares_at_the_fermi_level_percent": {"Se 4p": 60, "Cu 3d": 23, "Au 5d": 11, "Ga 4p": 1, "the rest": 4}, "states_at_the_fermi_level_per_eV_per_atom_of_its_element": {"Cu 3d": 0.65, "Au 5d": 0.65, "Ga 4s": 0.016, "Ga 4p": 0.073, "Se 4p": 0.86}}, "structure": {"cell": {"a": 5.674, "c": 11.041}, "sites": [["Cu", "4d", 0, 0.5, 0.25], ["Au", "2a", 0, 0, 0], ["Ga", "2b", 0, 0, 0.5], ["Se", "8i", 0.2399, 0.2399, 0.3665]], "relaxed_in": "r²SCAN", "starting_structure": "a calculated one from the Alexandria database"}, "ground_state": {"method": "r²SCAN", "program": "our DFT code", "energy_above_hull_meV_per_atom": 76, "magnetic_order": "none"}, "notes_on_the_results": {"notes": ["Part of Ga 4p lies far down, among the s bands, which pull its lower mark down to −13.5 eV, and can pull its centre too, which comes out at −6.11 eV, so neither is given as a value.", "Within 1.5 eV of the Fermi level the density of states, per eV and atom and averaged over about 0.1 eV, is highest (1.24) at −1.30 eV. It stays above half of that from −2.68 to −0.38 eV, which reaches beyond those 1.5 eV. Unaveraged, it is under 0.002, as in a gap or a very light band, from about +0.72 to +1.62 eV."]}, "run_times": {"this_property": ["Our DFT code, r²SCAN single point with density of states (8 atoms, 7×7×7 k-mesh, 13×13×13 k-mesh for the density of states): 29 s on 16 vCPUs (AMD EPYC)."]}}